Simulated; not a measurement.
{"film": "amorphous In–Ga–Zn oxide (In:Ga:Zn = 1:2:1)", "defect": "an oxygen vacancy", "method": "Plane-wave PAW DFT in VASP 6.6.1, with the potentials In_d, Ga_d_GW, Zn, O and H, at 450 eV, in a periodic amorphous cell of about 72 metal atoms, made self-consistent at the one k-point (¼, ¼, ¼). Each run begins with a rough one in PBEsol, which in a charged cell gives a BRMIX warning, as it starts from neutral atoms. Every run is a single point at a structure that r²SCAN relaxed in our DFT code, in a cell that a learned potential had quenched. A defect's structure is a minimum from a search about one site. It needn't be the lowest there, nor its charge the stable one. The cell has one defect for about 100 O, and a uniform background cancels any charge. Its O are matched to the perfect film's by the least movement, which also names any vacant site, and a distance from the defect is from the nearest of that site and its H. The O K edge is the absorption of X-rays by one O's 1s electron, in the dipole approximation, as the mean of three polarisations. The cell is made self-consistent, without spin, with a whole 1s electron or half of one taken from that O and from the cell, in the meta-GGA r²SCAN or LAK. With that density held, the empty levels are found at four special k-points. A line's energy is its level, plus the cost in total energy of the whole hole in the same functional, plus one constant for each method, which puts crystalline ZnO's highest peak at 537.6 eV, the median of seven published spectra, which span 1.1 eV. Lines are Gaussians, 1 eV wide at half height, and there are no vibrations or excitations of a second electron. Everything is for 528 to 548 eV. The edge is where the cross-section first reaches 0.25 Mb, the mean energy is weighted by it, and a peak is a maximum that stands out by 3% of the highest. An initial-state shift is the depth of r²SCAN's 1s level with no hole, less the mean in the perfect cell. For that, the levels of the half of the atoms that lie furthest from the defect are aligned with the perfect cell's. The O is the hydroxyl's, or at a vacancy the one within 4 Å whose level the vacancy changes most, up or down. It's compared with the O at the same site of the perfect film. A film's spectrum would be the mean over all its O. In, Ga and Zn count as bonded to O within 2.65, 2.35 and 2.5 Å, and to H within 2.45, 2.2 and 2.25, and H to O within 1.3.", "film's_making": "The film is modelled by 8 cubic, periodic and stoichiometric cells of 171 atoms, with no surface and no hydrogen of their own. A learned potential cooled each from a melt, at 10 K/ps from 1,900 to 700 K, at no pressure. r²SCAN relaxed the cells to zero pressure, though a cube keeps a shear stress of about 1 GPa, and aged them: it put a vacancy (neutral, and +2) or a proton at each O, or a hydride beside each metal atom, relaxed, undid that and relaxed again, and kept any form that was over 0.04 eV lower with no O–O or metal–metal bond. A wider search can still find lower ones. A sputtered or ALD film isn't made so, and its structure may differ.", "known_errors": "At three sites in r²SCAN with a whole hole, a 3×3×3 mesh in place of the four k-points changed the cross-section by 1% on average, and moved the edge and peaks by at most 0.1 eV, though a faint peak can come or go. No larger cell was tried, and no second code has repeated a spectrum.", "lab_check": "Six measured peaks of crystalline β-Ga₂O₃, In₂O₃ and Mg(OH)₂ were compared with our nearest ones. On the scale that we had fixed beforehand, from the highest peaks of ZnO and MgO, r²SCAN's with a whole hole were 1.0 eV off on average, or 30% of the peaks' spacing, which misses our bar of 15%. That matched different peaks of MgO, so after seeing the spectra we set the scale here on ZnO alone. On it the miss is 0.5 eV (15%) with a whole hole in either functional, which is no fresh test. Half a hole does as well on the oxides, but gives no separate first peak in the hydroxide. The heights weren't checked, and we found no measured spectrum of a film like these or of a defect.", "series": "O K edges: oxygen vacancies in amorphous In–Ga–Zn oxide (In:Ga:Zn = 1:2:1)", "cell": {"name": "cell 8, site 113", "atoms_with_no_defect": "In18 Ga36 Zn18 O99", "side_Å": 12.93, "film's_density_g/cm³": 5.66}, "charge": "0", "metals_about_the_vacant_site_in_the_perfect_film": "Ga2Zn", "atoms_within_4_Å_of_the_defect_or_described_below,_by_their_numbers_in_this_cell,_xyz_in_Å": "the vacant site: 0.00 0.00 0.00; Zn 57: -1.03 -1.25 -0.20; Ga 30: -0.43 0.86 -1.38; Ga 45: 0.58 0.16 2.20; O 143: 2.07 0.68 1.16; O 157: -0.99 -0.92 2.10; O 147: 0.68 2.44 -1.22; Ga 44: 2.76 -0.64 0.06; O 108: 2.35 -1.08 -1.64; O 131: -2.06 1.89 -1.28; O 77: -3.00 -0.80 0.32; O 138: 2.20 -2.14 1.02; O 134: -0.02 0.58 -3.22; O 92: 0.09 1.90 2.70; O 122: -1.16 -3.18 -0.35; Ga 39: -2.89 -0.42 2.24; Zn 66: 1.70 -0.15 -3.26; O 101: 1.49 -0.87 3.42; In 2: -3.70 1.11 -0.34; Zn 70: -1.80 2.69 2.29; O 75: -3.24 1.44 1.84", "about_this_form": ["The perfect film here is a lower form of the cell, to which the search for this defect led."], "O": "atom 134", "is": "the most changed O within 4 Å", "neighbours_(and_how_many_O_each_metal_has)": "Zn at 1.87 Å (4 O), Ga at 1.90 Å (3 O), In at 2.04 Å (5 O)", "from_the_defect_Å": 3.27, "in_the_perfect_film": "Ga at 1.85 Å (4 O), Zn at 1.88 Å (4 O), In at 2.09 Å (5 O)", "moved_from_there_Å": 0.11, "initial-state_shift_in_r²SCAN_eV": -0.17, "of_which_the_change_from_the_perfect_film_eV": -0.42, "absorption_in_the_perfect_film": {"cross-section_in_Mb_at_every_0.5_eV_from_528_eV": {"r²SCAN, whole hole": "0.00 0.00 0.00 0.00 0.00 0.00 0.04 0.11 0.21 0.38 0.61 0.86 1.05 1.13 0.92 0.78 0.83 0.87 0.78 0.74 0.73 0.63 0.53 0.54 0.57 0.53 0.49 0.48 0.42 0.33 0.28 0.27 0.33 0.38 0.39 0.38 0.35 0.32 0.32 0.36 0.37", "r²SCAN, half a hole": "0.00 0.00 0.00 0.00 0.00 0.01 0.05 0.13 0.24 0.34 0.47 0.63 0.92 1.08 0.95 0.89 0.97 1.00 0.94 1.00 1.02 0.83 0.71 0.72 0.70 0.66 0.68 0.63 0.51 0.41 0.35 0.37 0.41 0.44 0.45 0.42 0.38 0.36 0.39 0.40 0.42", "LAK, whole hole": "0.00 0.00 0.00 0.00 0.00 0.01 0.05 0.12 0.23 0.43 0.68 0.91 1.08 1.08 0.86 0.75 0.80 0.81 0.72 0.71 0.72 0.61 0.52 0.53 0.54 0.50 0.46 0.45 0.39 0.31 0.27 0.27 0.32 0.35 0.37 0.37 0.34 0.31 0.33 0.36 0.37"}, "peaks_in_eV_(and_Mb)": {"r²SCAN, whole hole": "534.4 (1.13), 536.4 (0.87), 539.9 (0.57), 545.2 (0.39)", "r²SCAN, half a hole": "534.4 (1.08), 536.3 (1.01), 537.8 (1.04), 544.9 (0.45)", "LAK, whole hole": "534.2 (1.12), 536.3 (0.82), 545.3 (0.37)"}, "edge_eV": {"r²SCAN, whole hole": 532.15, "r²SCAN, half a hole": 532.07, "LAK, whole hole": 532.05}, "mean_energy_eV": {"r²SCAN, whole hole": 538.49, "r²SCAN, half a hole": 538.83, "LAK, whole hole": 538.4}}, "absorption_with_the_defect": {"cross-section_in_Mb_at_every_0.5_eV_from_528_eV": {"r²SCAN, whole hole": "0.00 0.00 0.00 0.00 0.01 0.06 0.18 0.24 0.26 0.41 0.66 0.84 0.91 0.86 0.77 0.75 0.70 0.66 0.73 0.79 0.76 0.69 0.63 0.63 0.59 0.56 0.49 0.39 0.30 0.26 0.28 0.36 0.41 0.43 0.44 0.41 0.38 0.39 0.41 0.43 0.46", "r²SCAN, half a hole": "0.00 0.00 0.00 0.00 0.03 0.10 0.16 0.22 0.32 0.43 0.59 0.77 0.88 0.86 0.87 0.84 0.77 0.76 0.85 0.94 0.94 0.86 0.83 0.79 0.78 0.76 0.63 0.46 0.35 0.33 0.39 0.45 0.47 0.50 0.48 0.44 0.43 0.45 0.47 0.50 0.52", "LAK, whole hole": "0.00 0.00 0.00 0.00 0.01 0.09 0.22 0.23 0.27 0.45 0.71 0.88 0.89 0.80 0.71 0.71 0.67 0.63 0.71 0.77 0.74 0.67 0.61 0.60 0.57 0.53 0.46 0.36 0.28 0.25 0.28 0.35 0.39 0.42 0.43 0.40 0.37 0.39 0.41 0.44 0.46"}, "peaks_in_eV_(and_Mb)": {"r²SCAN, whole hole": "534.1 (0.91), 537.5 (0.79), 544.9 (0.44)", "r²SCAN, half a hole": "534.1 (0.88), 537.7 (0.95), 544.5 (0.50)", "LAK, whole hole": "533.8 (0.90), 537.5 (0.77), 544.8 (0.43)"}, "edge_eV": {"r²SCAN, whole hole": 531.96, "r²SCAN, half a hole": 531.66, "LAK, whole hole": 531.89}, "mean_energy_eV": {"r²SCAN, whole hole": 538.69, "r²SCAN, half a hole": 538.91, "LAK, whole hole": 538.62}}, "change_from_the_perfect_film_eV": {"edge": {"r²SCAN, whole hole": -0.19, "r²SCAN, half a hole": -0.4, "LAK, whole hole": -0.16}, "mean energy": {"r²SCAN, whole hole": 0.2, "r²SCAN, half a hole": 0.07, "LAK, whole hole": 0.22}}, "run_times": ["r²SCAN ground state, with core levels and field gradients, in VASP, 2 runs (170 to 171 atoms): 571 to 610 s each on 16 vCPUs (Intel Xeon).", "r²SCAN single point with a core hole, and its absorption at that density, in VASP, 2 runs (170 to 171 atoms): 2,284 to 2,859 s each on 16 vCPUs (AMD EPYC).", "r²SCAN single point with half a core hole, and its absorption at that density, in VASP, 2 runs (170 to 171 atoms): 2,762 to 4,541 s each on 16 vCPUs (AMD EPYC).", "LAK single point with a core hole, and its absorption at that density, in VASP, 2 runs (170 to 171 atoms): 2,517 to 3,684 s each on 16 vCPUs (AMD EPYC).", "LAK ground state, with core levels and field gradients, in VASP, 2 runs (170 to 171 atoms): 790 to 824 s each on 16 vCPUs (Intel Xeon)."]}